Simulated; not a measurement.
{"formula": "BaNb2O6", "space_group": "P-31m", "property": "effective masses", "method": {"name": "r²SCAN without spin–orbit coupling or phonons, as the bare bands' conductivity masses, averaged over each edge's carriers at 300 K", "program": "The DFT code and BoltzTraP2 26.3.1", "known_error": "In our tests against HSE06 with spin–orbit coupling, r²SCAN's mean masses were 8% off for the electrons of 12 semiconductors and 13% off for the holes of nine, which were mostly too light."}, "notes": ["A carrier's mass is the harmonic mean over directions.", "The distance to the next band is the least at one k-point, among the states within 0.1 eV of the edge.", "Values are capped at 50 mₑ. A heavier mass is only rough, and the interpolation's noise can make it far too light.", "Coordinates of k are in the reciprocal axes of the conventional cell.", "The remaining notes are on the crystal's structure and ground state.", "In a wide-gap oxide of Ti, V, Nb, Ta, Mo or W, the gap in r²SCAN is typically 0 to 15% below the measured edge of absorption, by our tests."], "structure": {"cell": {"a": 5.352, "c": 5.664}, "sites": [["Ba", "1a", 0, 0, 0], ["Nb", "2d", "1/3", "2/3", 0.5], ["O", "6k", 0.3973, 0, 0.3016]], "relaxed_in": "r²SCAN", "starting_structure": "a calculated one from the Open Quantum Materials Database"}, "values": {"electron_mass_mₑ": 2.5, "electron_masses_by_direction_mₑ": {"in the ab plane": 1.7, "along c": "over 50"}, "electron_density_of_states_mass_mₑ": 8.1, "effective_density_of_conduction_states_at_300_K_per_cm3": 5.8e+20, "conduction_bottom_at": "near k = (0.66, −0.33, 0.3)", "distance_to_the_next_conduction_band_eV": 0.25, "hole_mass_mₑ": 1.3, "hole_masses_by_direction_mₑ": {"in the ab plane": 1.2, "along c": 1.5}, "hole_density_of_states_mass_mₑ": 1.2, "effective_density_of_valence_states_at_300_K_per_cm3": 3.3e+19, "valence_top_at": "Γ", "distance_to_the_next_valence_band_eV": 0.32}, "ground_state": {"method": "r²SCAN", "program": "dft", "energy_above_hull_meV_per_atom": 16, "magnetic_order": "none"}, "notes_on_the_results": {"notes": ["Electrons, whose edge lies at a point near k = (0.66, −0.33, 0.3): 1.69 mₑ in the ab plane and 420 along c, with a harmonic mean of 2.52. Their density-of-states mass, with all bands and valleys, is 8.11 mₑ. At the edge's own wavevector, the next band lies 0.48 eV higher. Among the states within 0.1 eV of the edge, that vertical distance falls to about 0.25 eV.", "The remaining notes are on the crystal's structure and ground state.", "The crystal lies 16 meV per atom above another structure of this formula, a measured one (COD 1534920) in space group P2_1/c."]}, "run_times": {"this_property": ["r²SCAN single point with band energies, 2 runs (9 atoms, 81 k-points): 7 s (bands at 1 k-point) and 11 s (bands at 65 k-points) on 4 vCPUs (AMD EPYC).", "r²SCAN single point with band energies, 3 runs (9 atoms, 81 k-points): from 9 s (bands at 256 k-points) to 13 s (bands at 320 k-points) on 16 vCPUs (AMD EPYC), summing to 31 s.", "BoltzTraP2, band interpolation and Boltzmann transport (9 atoms, 6 bands, 281 irreducible k-points): 5 s on 4 vCPUs (Intel Xeon).", "Together these used 9.8 vCPU-minutes."]}}